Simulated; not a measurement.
{"defect": "a vacancy of P", "place": "2.3 Å into the InP from interface 1, the (001) interface of In₀.₅Ga₀.₅As under InP", "stack": "In₀.₅Ga₀.₅As on InP(001)", "series": ["the P vacancy in a stack of In₀.₅Ga₀.₅As on InP(001), by its depth at interface 1, the (001) interface of In₀.₅Ga₀.₅As under InP"], "model": "The clean cell has 192 atoms and is 11.8 × 11.8 Å in the plane. It repeats 19 Å of In₀.₅Ga₀.₅As and 16 Å of InP, with no vacuum. The cell is a coherent (001) superlattice of 19 Å of In₀.₅Ga₀.₅As and 16 Å of InP, with InP's r²SCAN lattice constant in the plane (a = 5.907 Å). The In₀.₅Ga₀.₅As is stretched by 0.3%. An alloy is ordered, so that each site's four neighbours have their sublattice's mean composition, and its band edges differ somewhat from a random one's. Both interfaces have In–As bonds. It was built from the ideal lattices, and r²SCAN relaxed its atoms and its period.", "method": "Plane-wave PAW DFT in our DFT code, with waves that fade out about a cutoff of 510 eV and end at 561, the one k-point (¼, ¼, ¼) and 0.01 eV of Gaussian smearing. The meta-GGA r²SCAN and the screened hybrid HSE06 each relaxed all the atoms, at a fixed lattice. The learned potential PET-MAD, which knows no charge, relaxed 70 starts near this site and proposed 28 forms. Rough neutral single points, and then the relaxed states' orbitals, suggested which charges could be stable with the Fermi level between about -0.5 and 1.2 eV on HSE06's scale below. No charge past ±4 was tried, nor past ±2 in a cell that differs from the clean one only by an O atom or an added H. r²SCAN relaxed the likeliest forms, and some that were built by rule, with the charge +3, +2, +1, 0, −1, −2, −3 or −4. In each charge that it held, it also relaxed any new form among the lowest two that another learned potential found from those forms and 32 or more distortions. That search had two rounds, whose starts and forms are counted together, repeats included. The second had more and other distortions, and handed up to twice as many forms to r²SCAN. HSE06 relaxed the lowest of them and further starts, with the charge +3, +2, +1, 0, −1, −2 or −3. Each charge's lowest state was then solved again, in every functional, with a free spin and a search for lower electronic states. A charge counts only if it stays at the defect. Its periodic images are removed by this study's own solution of Komsa and Pasquarello's model, with a Gaussian charge and a fitted dipole between layers of calculated permittivity, lined up at the far atoms. As a check, HSE06 relaxed each state again in a cell of twice the area, without that search. A layer's band edges are calculated apart, in the same functional on a k-mesh, and lined up by the potential at its inner atoms. They are the bulk material's, and lack a thin layer's confinement, though a monolayer's are those of the lone sheet. A crystal's have r²SCAN's shift from spin–orbit coupling, which nothing else has, and a glass's lie in the tails of its bands. No energy has vibrations or temperature.", "known_errors": "Against 10 measured levels of dangling bonds at Si and SiC under SiO₂, HSE06 was 0.58 eV off on average (28% of the gap). That failed our check, as it did no better between like cases than predicting no change. On Si its +1/0 levels were on average 0.31 eV too low (28%), and its 0/−1 levels 0.13 eV too high (12%). On SiC those of a C adatom over a second-layer C, which may not be the measured centre, were 2.01 eV too high (62%). Against 46 measured levels of main-group defects in bulk crystals, placed in the middle of such stacks' channels, HSE06 gave a value for 43, and was 0.13 eV off on average (7% of the gap). That missed our marks, but beat predicting no change between like cases. Against 24 measured levels of transition metals placed likewise, HSE06 was 0.18 eV off on average (13% of the gap). That passed our check. Against 7 measured valence offsets of heterojunctions, HSE06 was 0.12 eV off on average (23% of their size). That missed our marks, but beat predicting no change between like cases. HSE06's isotropic hyperfine couplings were a median of 22% from 9 measured ones. That missed our marks, but beat predicting no change between like cases. This stack's HSE06 barrier for holes from In₀.₅Ga₀.₅As into InP, as a mean over its interfaces, is 0.11 eV (33%) over the median of 3 laboratories' measurements. A 4×4 k-mesh moved r²SCAN's formation energies of seven defects by up to 0.03 eV (about 1%) in a stack on Si that is 12 Å wide, and a Si vacancy's by 0.18 eV (about 5%) in one of 11 Å. The search for forms had one round unless the method says two, and it can miss a lower one, above all in a glass. After one round, a harder search put some charge over 0.1 eV lower in r²SCAN in 18 of 70 random defects, by 0.55 eV on average (19% of those formation energies) and up to 1.3. After two, a third round did so in 8 of 50 others, by 0.47 eV on average (23% of those formation energies) and up to 1.0. A state with fewer than two unpaired electrons had our DFT code's light search for lower electronic states, and its standard one lowered none of 180 such states. In 139 defects, VASP's r²SCAN levels on the same structures differed by 0.02 eV on average (0.8% of the first layer's HSE06 gap).", "notes": ["At a level outside the gap of In₀.₅Ga₀.₅As, one of the two charges would in time give its carrier to those bands. It stays at the defect here, since this thin cell's gap is wider or its own atoms hold it."], "conventions": "Edges, levels and orbitals count from each functional's own valence edge of In₀.₅Ga₀.₅As, where that layer comes nearest to the defect. A formation energy has the Fermi level there, and exchanges atoms with black P. A solid element has its r²SCAN structure, a dense k-mesh, and no spin unless it's Cr, Mn, Fe, Co or Ni. Atoms keep their numbers in the clean stack. The near atoms' places count from the defect's centre, with z across the layers. Each is at its periodic image nearest that, so a bond may cross the cell's edge. An IAO charge is an atom's charge in our DFT code's intrinsic atomic orbitals. A distortion includes any shift of whole layers against each other, which so small a cell can exaggerate.", "the_site_in_the_clean_stack_in_HSE06": {"atoms": [{"atom": "P114", "bonds_angstrom": ["In 2.552", "In 2.553", "In 2.561", "In 2.563"], "bond_angles_degrees": [108.3, 109.2, 109.5, 109.6, 109.6, 110.6], "iao_charge": -0.32}], "distances_between_its_neighbours_angstrom": [4.15, 4.17, 4.18, 4.18, 4.18, 4.2]}, "band_edges_eV": {"HSE06": {"In₀.₅Ga₀.₅As": {"valence": 0.0, "conduction": 0.51}, "InP": {"valence": -0.46, "conduction": 0.86}}, "HISS": {"In₀.₅Ga₀.₅As": {"valence": 0.0, "conduction": 0.83}, "InP": {"valence": -0.5, "conduction": 1.2}}, "TASK": {"In₀.₅Ga₀.₅As": {"valence": 0.0, "conduction": 0.82}, "InP": {"valence": -0.47, "conduction": 1.32}}, "r²SCAN": {"In₀.₅Ga₀.₅As": {"valence": 0.0, "conduction": 0.19}, "InP": {"valence": -0.42, "conduction": 0.58}}, "G₀W₀ from HSE06, in the bulk crystal, on HSE06's scale, with no like correction to the defect's levels": {"known_error": "G₀W₀'s edges aren't shown to be better than the hybrids'. It has no vertex terms or vibrations, its gap of Si is 1.41 eV, or 26% over the 1.12 measured at room temperature, and a start from r²SCAN made seven crystals' gaps 6 to 15% narrower.", "In₀.₅Ga₀.₅As": {"valence": -0.54, "conduction": 0.13}, "InP": {"valence": -1.03, "conduction": 0.44}}}, "lowest held charges as the Fermi level rises through the gap of In₀.₅Ga₀.₅As": {"HSE06": ["+1"], "HISS": ["+1", "−1"], "TASK": ["+1", "−1"], "r²SCAN": ["+1"]}, "charge_transition_levels": [{"charges": "+3/+2", "eV": {"HSE06": -0.01, "HISS": 0.14, "TASK": -0.23, "r²SCAN": -0.28}, "against In₀.₅Ga₀.₅As": {"under the valence edge": ["HSE06", "TASK", "r²SCAN"], "in the gap": ["HISS"]}, "in_HSE06": {"both_charges_can_be_the_lowest": false, "mass_weighted_distortion_angstrom_root_u": 7.7, "from the edges of In₀.₅Ga₀.₅As, eV": {"over_valence": -0.01, "under_conduction": 0.52}, "from the edges of InP, eV": {"over_valence": 0.45, "under_conduction": 0.87}, "at the fixed atoms of charge +3": {"vertical_level_eV": 0.45, "relaxation_energy_eV": 0.46}, "eV in a cell of twice the area": 0.01}}, {"charges": "+3/+1", "eV": {"HSE06": -0.24, "HISS": -0.05, "TASK": -0.5, "r²SCAN": -0.49}, "against In₀.₅Ga₀.₅As": {"under the valence edge": ["HSE06", "HISS", "TASK", "r²SCAN"]}, "in_HSE06": {"both_charges_can_be_the_lowest": true, "mass_weighted_distortion_angstrom_root_u": 18.2, "note": "The two charges differ in their bonds, so the distortion and any relaxation energy include that rebonding, which may have a barrier.", "from the edges of In₀.₅Ga₀.₅As, eV": {"over_valence": -0.24, "under_conduction": 0.76}, "from the edges of InP, eV": {"over_valence": 0.22, "under_conduction": 1.1}, "eV in a cell of twice the area": -0.23}}, {"charges": "+2/+1", "eV": {"HSE06": -0.48, "HISS": -0.24, "TASK": -0.76, "r²SCAN": -0.7}, "against In₀.₅Ga₀.₅As": {"under the valence edge": ["HSE06", "HISS", "TASK", "r²SCAN"]}, "in_HSE06": {"both_charges_can_be_the_lowest": false, "mass_weighted_distortion_angstrom_root_u": 11.9, "note": "The two charges differ in their bonds, so the distortion and any relaxation energy include that rebonding, which may have a barrier.", "from the edges of In₀.₅Ga₀.₅As, eV": {"over_valence": -0.48, "under_conduction": 0.99}, "from the edges of InP, eV": {"over_valence": -0.01, "under_conduction": 1.33}, "at the fixed atoms of charge +2": {"vertical_level_eV": 0.24, "relaxation_energy_eV": 0.72}, "eV in a cell of twice the area": -0.46}}, {"charges": "+1/0", "eV": {"HSE06": 0.67, "HISS": 0.89, "TASK": 0.54, "r²SCAN": 0.39}, "against In₀.₅Ga₀.₅As": {"over the conduction edge": ["HSE06", "HISS", "r²SCAN"], "in the gap": ["TASK"]}, "in_HSE06": {"both_charges_can_be_the_lowest": false, "from the edges of In₀.₅Ga₀.₅As, eV": {"over_valence": 0.67, "under_conduction": -0.15}, "from the edges of InP, eV": {"over_valence": 1.13, "under_conduction": 0.19}, "at the fixed atoms of charge +1": {"vertical_level_eV": 1.1, "relaxation_energy_eV": 0.44}, "at the fixed atoms of charge 0": {"vertical_level_eV": 0.32, "relaxation_energy_eV": 0.34}, "eV in a cell of twice the area": 0.74}}, {"charges": "+1/−1", "eV": {"HSE06": 0.59, "HISS": 0.82, "TASK": 0.46, "r²SCAN": 0.34}, "against In₀.₅Ga₀.₅As": {"over the conduction edge": ["HSE06", "r²SCAN"], "in the gap": ["HISS", "TASK"]}, "in_HSE06": {"both_charges_can_be_the_lowest": true, "mass_weighted_distortion_angstrom_root_u": 18.2, "note": "The two charges differ in their bonds, so the distortion and any relaxation energy include that rebonding, which may have a barrier.", "from the edges of In₀.₅Ga₀.₅As, eV": {"over_valence": 0.59, "under_conduction": -0.07}, "from the edges of InP, eV": {"over_valence": 1.05, "under_conduction": 0.27}, "eV in a cell of twice the area": 0.57}}, {"charges": "0/−1", "eV": {"HSE06": 0.51, "HISS": 0.76, "TASK": 0.38, "r²SCAN": 0.28}, "against In₀.₅Ga₀.₅As": {"in the gap": ["HSE06", "HISS", "TASK"], "over the conduction edge": ["r²SCAN"]}, "in_HSE06": {"both_charges_can_be_the_lowest": false, "note": "The two charges differ in their bonds, so the distortion and any relaxation energy include that rebonding, which may have a barrier.", "from the edges of In₀.₅Ga₀.₅As, eV": {"over_valence": 0.51, "under_conduction": 0.01}, "from the edges of InP, eV": {"over_valence": 0.97, "under_conduction": 0.35}, "at the fixed atoms of charge 0": {"vertical_level_eV": 0.97, "relaxation_energy_eV": 0.46}, "at the fixed atoms of charge −1": {"vertical_level_eV": 0.13, "relaxation_energy_eV": 0.38}, "eV in a cell of twice the area": 0.39}}], "U = E(q+1) + E(q−1) − 2E(q), in eV, by q": {"+2": {"HSE06": -0.47, "HISS": -0.38, "TASK": -0.53, "r²SCAN": -0.42}, "+1": {"HSE06": 1.14, "HISS": 1.13, "TASK": 1.3, "r²SCAN": 1.09}, "0": {"HSE06": -0.16, "HISS": -0.13, "TASK": -0.16, "r²SCAN": -0.11}, "−1": {"r²SCAN": 0.73}}, "charge_states": [{"charge": "+3", "formation_energy_eV": {"HSE06": 2.76, "HISS": 2.62, "r²SCAN": 3.45}, "in_HSE06": {"net_spin_moment_mu_B": 0, "atoms": [{"atom": "In106", "bonds_angstrom": {"P119": 2.487, "As97": 2.55, "As104": 2.55}, "bond_angles_degrees": [113.7, 119.3, 122.3], "iao_charge": 0.39, "iao_charge_in_the_clean_stack": 0.28}, {"atom": "In122", "bonds_angstrom": {"P136": 2.479, "P130": 2.48, "P120": 2.491}, "bond_angles_degrees": [118.2, 118.2, 119.9], "iao_charge": 0.43, "iao_charge_in_the_clean_stack": 0.31}, {"atom": "In110", "bonds_angstrom": {"P118": 2.5, "As98": 2.557, "As102": 2.557}, "bond_angles_degrees": [117.1, 118.4, 120.9], "iao_charge": 0.41, "iao_charge_in_the_clean_stack": 0.29}, {"atom": "In126", "bonds_angstrom": {"P129": 2.483, "P134": 2.484, "P117": 2.495}, "bond_angles_degrees": [118.1, 118.9, 118.9], "iao_charge": 0.44, "iao_charge_in_the_clean_stack": 0.32}], "distances_across_the_defect_angstrom": {"In122–In126": 5.1, "In106–In126": 5.13, "In106–In122": 5.14, "In106–In110": 5.16, "In110–In126": 5.19, "In122–In110": 5.19}, "largest_move_of_a_host_atom_angstrom": {"within 5 Å": 0.62, "beyond": 0.11}, "localised_orbitals": [{"eV": 0.45, "spin": "both", "filling": 0.0, "share_on_the_near_atoms": 0.73, "largest_shares": {"In122": 0.15, "In126": 0.15, "In106": 0.12, "In110": 0.11}}, {"eV": 1.21, "spin": "both", "filling": 0.0, "share_on_the_near_atoms": 0.47, "largest_shares": {"In110": 0.14, "In106": 0.1, "P118": 0.03, "P119": 0.03}}, {"eV": 1.35, "spin": "both", "filling": 0.0, "share_on_the_near_atoms": 0.4, "largest_shares": {"In106": 0.11, "In126": 0.05, "In122": 0.03, "In111": 0.02}}], "included_correction_for_periodic_images_eV": 0.32, "near_atoms_angstrom": {"In122": [-1.79, 1.76, 1.86], "In106": [-1.81, -1.85, -1.8], "In126": [1.82, -1.84, 1.83], "In110": [1.83, 1.8, -1.86], "P120": [-2.95, 2.92, -0.02], "P118": [2.99, 2.93, 0.04], "P130": [0.06, 2.95, 3.01], "As97": [0.13, -2.9, -3.08], "P136": [-2.98, -0.08, 3.01], "P134": [2.98, 0.0, 3.01], "As102": [2.92, -0.17, -3.08], "P119": [-2.98, -3.04, 0.05], "P129": [-0.03, -3.01, 3.02], "P117": [3.0, -3.03, -0.01], "As104": [-3.06, -0.06, -3.12], "As98": [0.02, 3.09, -3.12], "In125": [1.48, 4.44, 1.48]}}, "change of HSE06's formation energy in a cell of twice the area, eV": 0.0}, {"charge": "+2", "formation_energy_eV": {"HSE06": 2.75, "HISS": 2.76, "r²SCAN": 3.17}, "in_HSE06": {"net_spin_moment_mu_B": 1, "atoms": [{"atom": "In106", "bonds_angstrom": {"P119": 2.504, "As104": 2.574, "As97": 2.578}, "bond_angles_degrees": [109.6, 115.9, 118.3], "iao_charge": 0.31, "iao_charge_in_the_clean_stack": 0.28}, {"atom": "In122", "bonds_angstrom": {"P136": 2.521, "P130": 2.528, "P120": 2.534}, "bond_angles_degrees": [111.3, 112.2, 112.9], "iao_charge": 0.26, "iao_charge_in_the_clean_stack": 0.31}, {"atom": "In110", "bonds_angstrom": {"P118": 2.506, "As98": 2.57, "As102": 2.571}, "bond_angles_degrees": [115.1, 116.8, 119.0], "iao_charge": 0.36, "iao_charge_in_the_clean_stack": 0.29}, {"atom": "In126", "bonds_angstrom": {"P129": 2.502, "P134": 2.506, "P117": 2.52}, "bond_angles_degrees": [114.8, 115.3, 115.3], "iao_charge": 0.34, "iao_charge_in_the_clean_stack": 0.32}], "distances_across_the_defect_angstrom": {"In106–In122": 4.47, "In122–In126": 4.48, "In106–In126": 4.65, "In122–In110": 4.66, "In106–In110": 4.79, "In110–In126": 4.82}, "largest_move_of_a_host_atom_angstrom": {"within 5 Å": 0.44, "beyond": 0.07}, "hirshfeld_spins": {"In122": 0.25, "In126": 0.14, "In106": 0.13, "In110": 0.08}, "hyperfine_couplings_MHz": [{"atom": "In122", "isotope": "In-115", "isotropic": 536.2, "principal_values": [468.4, 469.3, 670.9]}, {"atom": "In126", "isotope": "In-115", "isotropic": 125.9, "principal_values": [90.4, 91.2, 196.1]}, {"atom": "In106", "isotope": "In-115", "isotropic": 45.7, "principal_values": [15.7, 16.4, 105.0]}, {"atom": "P136", "isotope": "P-31", "isotropic": 22.3, "principal_values": [9.0, 10.9, 47.0]}], "localised_orbitals": [{"eV": -0.51, "spin": "up", "filling": 1.0, "share_on_the_near_atoms": 0.68, "largest_shares": {"In122": 0.19, "In126": 0.11, "In106": 0.09, "In110": 0.06}}, {"eV": 0.21, "spin": "down", "filling": 0.0, "share_on_the_near_atoms": 0.76, "largest_shares": {"In122": 0.18, "In126": 0.13, "In106": 0.12, "In110": 0.09}}, {"eV": 1.0, "spin": "up", "filling": 0.0, "share_on_the_near_atoms": 0.58, "largest_shares": {"In106": 0.22, "In110": 0.1, "P119": 0.05, "As97": 0.04}}, {"eV": 1.13, "spin": "down", "filling": 0.0, "share_on_the_near_atoms": 0.5, "largest_shares": {"In110": 0.15, "In106": 0.14, "P119": 0.04, "P118": 0.04}}], "included_correction_for_periodic_images_eV": 0.15, "near_atoms_angstrom": {"In122": [-1.53, 1.48, 1.57], "In106": [-1.66, -1.67, -1.6], "In126": [1.64, -1.68, 1.68], "In110": [1.73, 1.71, -1.74], "P120": [-2.93, 2.89, 0.0], "P130": [0.03, 2.91, 2.95], "As97": [0.11, -2.87, -3.04], "P118": [2.99, 2.93, 0.04], "P136": [-2.95, -0.07, 2.98], "P134": [2.96, -0.01, 2.99], "As102": [2.91, -0.16, -3.06], "P117": [2.97, -3.01, 0.0], "P119": [-2.97, -3.03, 0.06], "P129": [-0.03, -3.0, 3.0], "As104": [-3.04, -0.07, -3.07], "As98": [0.02, 3.08, -3.09], "In125": [1.47, 4.42, 1.49]}}, "change of HSE06's formation energy in a cell of twice the area, eV": 0.02}, {"charge": "+1", "formation_energy_eV": {"HSE06": 2.28, "HISS": 2.51, "r²SCAN": 2.47}, "in_HSE06": {"net_spin_moment_mu_B": 0, "atoms": [{"atom": "In106", "bonds_angstrom": {"P119": 2.603, "As104": 2.682, "As97": 2.732, "In122": 3.226}, "bond_angles_degrees": [92.9, 100.2, 100.4, 101.8, 102.6, 151.0], "iao_charge": 0.12, "iao_charge_in_the_clean_stack": 0.28}, {"atom": "In122", "bonds_angstrom": {"P136": 2.578, "P120": 2.587, "P130": 2.645, "In106": 3.226}, "bond_angles_degrees": [98.6, 98.8, 100.0, 101.0, 106.1, 147.8], "iao_charge": 0.17, "iao_charge_in_the_clean_stack": 0.31}, {"atom": "In110", "bonds_angstrom": {"P118": 2.503, "As102": 2.566, "As98": 2.567}, "bond_angles_degrees": [116.3, 117.6, 118.6], "iao_charge": 0.38, "iao_charge_in_the_clean_stack": 0.29}, {"atom": "In126", "bonds_angstrom": {"P129": 2.495, "P134": 2.503, "P117": 2.506}, "bond_angles_degrees": [115.1, 116.3, 117.0], "iao_charge": 0.38, "iao_charge_in_the_clean_stack": 0.32}], "distances_across_the_defect_angstrom": {"In106–In122": 3.23, "In106–In126": 4.14, "In122–In126": 4.25, "In106–In110": 4.3, "In122–In110": 4.4, "In110–In126": 4.94}, "new_bonds_angstrom": {"In106–In122": 3.23}, "largest_move_of_a_host_atom_angstrom": {"within 5 Å": 0.52, "beyond": 0.16}, "localised_orbitals": [{"eV": 1.08, "spin": "both", "filling": 0.0, "share_on_the_near_atoms": 0.58, "largest_shares": {"In110": 0.14, "In106": 0.11, "In122": 0.06, "In126": 0.06}}, {"eV": 1.31, "spin": "both", "filling": 0.0, "share_on_the_near_atoms": 0.57, "largest_shares": {"In110": 0.14, "In122": 0.1, "In106": 0.09, "P136": 0.04}}, {"eV": 1.37, "spin": "both", "filling": 0.0, "share_on_the_near_atoms": 0.7, "largest_shares": {"In126": 0.27, "In122": 0.08, "In106": 0.07, "P117": 0.06}}], "included_correction_for_periodic_images_eV": 0.04, "near_atoms_angstrom": {"In106": [-1.35, -1.15, -1.07], "In122": [-1.41, 1.13, 1.21], "In126": [1.67, -1.75, 1.7], "In110": [1.75, 1.75, -1.78], "P130": [-0.05, 2.75, 2.79], "As97": [0.01, -2.69, -2.87], "P120": [-2.92, 2.85, 0.0], "P119": [-2.89, -2.94, 0.01], "P136": [-2.93, -0.06, 2.92], "As104": [-2.96, -0.12, -2.96], "P134": [2.97, -0.03, 2.96], "P118": [3.0, 2.94, 0.03], "As102": [2.93, -0.14, -3.05], "P117": [2.98, -3.03, -0.02], "P129": [-0.03, -3.03, 3.0], "As98": [0.01, 3.1, -3.1], "In125": [1.43, 4.37, 1.48]}}, "change of HSE06's formation energy in a cell of twice the area, eV": 0.03, "higher_forms_without_the_electronic_search": {"HSE06": [{"eV_higher": 0.05, "net_spin_moment_mu_B": 0}], "r²SCAN": [{"eV_higher": 0.04, "net_spin_moment_mu_B": 0}]}}, {"charge": "0", "formation_energy_eV": {"HSE06": 2.94, "HISS": 3.4, "r²SCAN": 2.86}, "in_HSE06": {"net_spin_moment_mu_B": 1, "atoms": [{"atom": "In106", "bonds_angstrom": {"P119": 2.583, "As104": 2.669, "As97": 2.718, "In122": 3.202}, "bond_angles_degrees": [94.6, 101.7, 102.4, 103.5, 105.2, 144.4], "iao_charge": 0.14, "iao_charge_in_the_clean_stack": 0.28}, {"atom": "In122", "bonds_angstrom": {"P120": 2.597, "P136": 2.647, "P130": 2.684, "In106": 3.202}, "bond_angles_degrees": [96.1, 96.4, 98.7, 100.0, 101.8, 154.8], "iao_charge": 0.16, "iao_charge_in_the_clean_stack": 0.31}, {"atom": "In110", "bonds_angstrom": {"P118": 2.574, "As98": 2.663, "As102": 2.683}, "bond_angles_degrees": [101.0, 106.1, 106.9], "iao_charge": 0.14, "iao_charge_in_the_clean_stack": 0.29}, {"atom": "In126", "bonds_angstrom": {"P117": 2.502, "P134": 2.504, "P129": 2.505}, "bond_angles_degrees": [116.0, 116.0, 116.3], "iao_charge": 0.39, "iao_charge_in_the_clean_stack": 0.32}], "distances_across_the_defect_angstrom": {"In106–In122": 3.2, "In122–In110": 3.52, "In106–In110": 3.85, "In122–In126": 4.19, "In106–In126": 4.24, "In110–In126": 4.36}, "new_bonds_angstrom": {"In106–In122": 3.2}, "largest_move_of_a_host_atom_angstrom": {"within 5 Å": 0.59, "beyond": 0.17}, "hirshfeld_spins": {"In110": 0.28, "In106": 0.14, "P118": 0.06, "In122": 0.05}, "hyperfine_couplings_MHz": [{"atom": "In110", "isotope": "In-115", "isotropic": 2979.8, "principal_values": [2903.0, 2909.9, 3126.6]}, {"atom": "In106", "isotope": "In-115", "isotropic": 1817.6, "principal_values": [1778.9, 1789.9, 1883.9]}, {"atom": "In122", "isotope": "In-115", "isotropic": -283.7, "principal_values": [-306.8, -290.4, -254.0]}, {"atom": "P118", "isotope": "P-31", "isotropic": 209.3, "principal_values": [189.9, 193.9, 244.1]}], "localised_orbitals": [{"eV": 0.35, "spin": "up", "filling": 1.0, "share_on_the_near_atoms": 0.68, "largest_shares": {"In110": 0.22, "In106": 0.12, "P118": 0.06, "In122": 0.06}}, {"eV": 0.98, "spin": "down", "filling": 0.0, "share_on_the_near_atoms": 0.63, "largest_shares": {"In110": 0.2, "In106": 0.13, "In122": 0.06, "P118": 0.05}}, {"eV": 1.35, "spin": "up", "filling": 0.0, "share_on_the_near_atoms": 0.58, "largest_shares": {"In126": 0.12, "In122": 0.1, "In106": 0.09, "In110": 0.06}}, {"eV": 1.42, "spin": "down", "filling": 0.0, "share_on_the_near_atoms": 0.56, "largest_shares": {"In126": 0.15, "In106": 0.07, "In122": 0.07, "In110": 0.06}}], "included_correction_for_periodic_images_eV": 0.0, "near_atoms_angstrom": {"In122": [-1.29, 1.13, 1.05], "In106": [-1.45, -1.22, -1.12], "In110": [1.33, 1.45, -1.28], "In126": [1.71, -1.74, 1.67], "P130": [-0.03, 2.76, 2.78], "As97": [0.0, -2.71, -2.87], "P136": [-2.86, -0.02, 2.85], "P120": [-2.9, 2.85, -0.03], "As102": [2.81, -0.06, -2.94], "P118": [2.99, 2.92, 0.01], "P119": [-2.94, -3.0, 0.02], "P134": [2.99, -0.02, 2.96], "As104": [-2.99, -0.11, -3.0], "P129": [-0.02, -3.02, 2.97], "P117": [3.0, -3.03, -0.03], "As98": [0.08, 3.03, -3.02], "In125": [1.48, 4.36, 1.47]}}, "change of HSE06's formation energy in a cell of twice the area, eV": 0.11, "higher_forms_without_the_electronic_search": {"HSE06": [{"eV_higher": 0.07, "net_spin_moment_mu_B": 1}]}}, {"charge": "−1", "formation_energy_eV": {"HSE06": 3.45, "HISS": 4.16, "r²SCAN": 3.15}, "in_HSE06": {"net_spin_moment_mu_B": 0, "atoms": [{"atom": "In106", "bonds_angstrom": {"P119": 2.577, "As97": 2.658, "As104": 2.834, "In126": 3.079}, "bond_angles_degrees": [90.8, 95.1, 102.2, 103.5, 109.6, 152.0], "iao_charge": 0.14, "iao_charge_in_the_clean_stack": 0.28}, {"atom": "In122", "bonds_angstrom": {"P120": 2.572, "P130": 2.577, "P136": 2.743, "In110": 3.087}, "bond_angles_degrees": [97.0, 98.1, 100.6, 101.0, 108.9, 148.2], "iao_charge": 0.19, "iao_charge_in_the_clean_stack": 0.31}, {"atom": "In110", "bonds_angstrom": {"P118": 2.58, "As98": 2.667, "As102": 2.815, "In122": 3.087}, "bond_angles_degrees": [94.6, 98.9, 102.5, 104.4, 107.0, 145.5], "iao_charge": 0.13, "iao_charge_in_the_clean_stack": 0.29}, {"atom": "In126", "bonds_angstrom": {"P129": 2.569, "P117": 2.585, "P134": 2.727, "In106": 3.079}, "bond_angles_degrees": [97.9, 98.9, 100.3, 101.5, 109.6, 146.1], "iao_charge": 0.2, "iao_charge_in_the_clean_stack": 0.32}], "distances_across_the_defect_angstrom": {"In106–In126": 3.08, "In122–In110": 3.09, "In106–In122": 3.76, "In106–In110": 3.83, "In122–In126": 3.86, "In110–In126": 3.89}, "new_bonds_angstrom": {"In106–In126": 3.08, "In110–In122": 3.09}, "largest_move_of_a_host_atom_angstrom": {"within 5 Å": 0.59, "beyond": 0.19}, "localised_orbitals": [{"eV": 0.17, "spin": "both", "filling": 1.0, "share_on_the_near_atoms": 0.65, "largest_shares": {"In110": 0.1, "In106": 0.1, "In126": 0.07, "In122": 0.06}}, {"eV": 1.51, "spin": "both", "filling": 0.0, "share_on_the_near_atoms": 0.4, "largest_shares": {"In126": 0.09, "In106": 0.08, "In122": 0.04, "Ga96": 0.03}}, {"eV": 1.55, "spin": "both", "filling": 0.0, "share_on_the_near_atoms": 0.38, "largest_shares": {"In122": 0.09, "In110": 0.07, "In106": 0.03, "In126": 0.03}}], "included_correction_for_periodic_images_eV": 0.02, "near_atoms_angstrom": {"In106": [-1.08, -1.58, -1.0], "In122": [-1.09, 1.54, 1.1], "In110": [1.09, 1.56, -1.08], "In126": [1.12, -1.63, 1.15], "P136": [-2.74, 0.07, 2.73], "As102": [2.67, 0.0, -2.8], "P134": [2.76, -0.14, 2.75], "As104": [-2.79, -0.23, -2.8], "P120": [-2.93, 2.93, -0.03], "P130": [0.04, 2.96, 2.93], "As97": [0.07, -2.89, -3.01], "P118": [2.97, 2.95, 0.03], "P117": [2.95, -3.03, -0.02], "P119": [-2.95, -3.04, 0.03], "P129": [-0.02, -3.04, 2.96], "As98": [0.07, 3.07, -3.03], "In125": [1.53, 4.46, 1.49]}}, "change of HSE06's formation energy in a cell of twice the area, eV": -0.01, "higher_forms_without_the_electronic_search": {"HSE06": [{"eV_higher": 0.21, "net_spin_moment_mu_B": 0, "new_bonds_angstrom": {"In106–In122": 3.04, "In110–In122": 3.05}}], "r²SCAN": [{"eV_higher": 0.2, "net_spin_moment_mu_B": 0, "new_bonds_angstrom": {"In106–In122": 3.04, "In110–In122": 3.05}}]}}], "to_add_to_HSE06's_formation_energies_eV": {"with P from InP that is in equilibrium with the element In": -0.67}, "HSE06's levels beyond that range, without the electronic search, eV": {"−1/−2": 1.3, "−1/−3": 1.27}, "charges_tried_and_not_held": {"r²SCAN": {"−4": "an electron lay in the stack's own empty states, wholly or in part"}}, "agreement_of_the_functionals": {"formation_energies_of_one_sign": "5 of 5"}, "run_times": ["r²SCAN relaxation in our DFT code, 29 runs (191 to 192 atoms): 85 to 1,109 s each on 16 vCPUs (AMD EPYC, AMD EPYC 9755, Intel Xeon, Intel Xeon 6975P-C).", "search of the defect's forms with the learned potential PET-MAD, 2 runs (191 atoms): 170 to 294 s each on 16 vCPUs (AMD EPYC).", "r²SCAN single point with a search for lower states in our DFT code, 8 runs (191 to 192 atoms): 127 to 348 s each on 32 vCPUs (AMD EPYC, Intel Xeon).", "r²SCAN rough single points on the proposed forms in our DFT code, 8 runs (191 atoms): 70 to 654 s each on 16 vCPUs (AMD EPYC, AMD EPYC 9755, Intel Xeon).", "r²SCAN relaxation in our DFT code, 25 runs (191 atoms): 145 to 931 s each on 32 vCPUs (AMD EPYC, AMD EPYC 9755, Intel Xeon).", "relaxations with a learned potential, and not DFT, 14 runs (191 atoms): 5 to 15 s each on one shared H100.", "HSE06 relaxation in our DFT code, 14 runs (191 to 192 atoms): 229 to 1,193 s each on 32 vCPUs (AMD EPYC, Intel Xeon).", "HSE06 single point with a search for lower states in our DFT code (192 atoms): 58 s on one H200.", "HSE06 single point with a search for lower states in our DFT code, 11 runs (191 atoms): 59 to 73 s each on one H100.", "HISS single point with a search for lower states in our DFT code, 6 runs (191 to 192 atoms): 76 to 106 s each on one H100.", "TASK single point with a search for lower states in our DFT code, 5 runs (191 atoms): 20 to 38 s each on one H100.", "TASK single point with a search for lower states in our DFT code (192 atoms): 143 s on 32 vCPUs (AMD EPYC).", "HSE06 relaxation in our DFT code, 6 runs (383 to 384 atoms): 62 to 194 s each on one H100."]}